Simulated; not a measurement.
{"formula": "RbLuFeS3", "space_group": "P2_1/m", "property": "relaxed structure and formation energy", "method": {"name": "r²SCAN+rVV10", "program": "dft"}, "notes": ["A learned potential took the relaxation's first steps, and DFT finished it. No distortion of lower symmetry was looked for, except any that an order of spins or orbitals brings, so the crystal may be unstable against one.", "The hull is built from a list of measured and predicted phases of these elements, in the same method. Most of those were relaxed by a learned potential and then loosely by DFT, which in a few left the potential's cell as it was.", "In our tests the cohesive energies of 22 transition metals missed by 0.4 eV per atom on average, and a compound carries its elements' errors in proportion.", "A label such as S1 counts that element's sites, in the structure's order.", "Our list of phases has no other structure of this formula, so none was compared.", "Its gap is called direct or indirect in the zone of the magnetic cell, which is 4 times as large as the crystal's primitive cell and folds its bands.", "r²SCAN's large moments can open a gap in a chalcogenide or pnictide of Fe, Co or Ni that is really a metal, as FeSe is, though a real gap may also be over twice as wide.", "r²SCAN+rVV10 can choose the wrong magnetic order, or give one to a crystal that really has none.", "r²SCAN puts the magnetic metals Cr, Fe and Co too low in energy beside many of their compounds, so this crystal's energy above the hull may be too high."], "values": {"formation_energy_eV_per_atom": -1.591, "energy_above_hull_meV_per_atom": 19, "cohesive_energy_eV_per_atom": 4.85, "band_gap_eV": 0.22, "gap_is_direct": false, "least_direct_gap_eV": 0.24, "density_g_per_cm3": 4.54, "volume_Å3_per_atom": 25.16, "magnetic_order": "antiferromagnetic", "kind_of_order_is_decided_in_this_method": true, "net_moment_μB_per_formula_unit": 0.0, "dimensions_of_bonding": 3, "is_polar": false, "nearest_neighbours_Å": {"Fe–S": 2.28, "Lu–S": 2.63, "Rb–S": 3.28}, "neighbours": {"Rb": "7 S at 3.28 to 3.45 Å", "Lu": "6 S at 2.63 to 2.78 Å [LuS₆ octahedron, angles 86 to 95°]", "Fe": "4 S (1 at 2.28, 1 at 2.32 and 2 at 2.36 Å) and 2 Fe at 2.64 Å [FeS₄ tetrahedron]", "S1": "1 Fe at 2.28 Å, 2 Lu at 2.69 Å and 3 Rb (1 at 3.38 and 2 at 3.40 Å)", "S2": "3 Lu (1 at 2.63 and 2 at 2.65 Å) and 2 Rb at 3.28 Å", "S3": "3 Fe (1 at 2.32 and 2 at 2.36 Å), 1 Lu at 2.78 Å and 2 Rb at 3.45 Å"}, "shortest_distances_of_other_pairs_Å": {"Lu–Fe": 3.36, "Lu–Lu": 3.76, "Rb–Rb": 3.86, "Rb–Fe": 3.91}, "lowest_mixture_of_other_formulas": [{"formula": "RbFe2S3", "space_group": "Cmcm", "share_of_atoms": 0.4, "formation_energy_eV_per_atom": -0.923, "structure_is_from": "the Materials Project"}, {"formula": "RbLuS2", "space_group": "R-3m", "share_of_atoms": 0.4, "formation_energy_eV_per_atom": -2.129, "structure_is_from": "the Materials Project"}, {"formula": "Lu2S3", "space_group": "Fddd", "share_of_atoms": 0.167, "formation_energy_eV_per_atom": -2.335, "structure_is_by_analogy": true}, {"formula": "Fe", "share_of_atoms": 0.033}], "energy_above_that_mixture_meV_per_atom": 19}, "structure": {"cell": {"a": 8.944, "b": 3.865, "c": 9.292, "beta": 109.95}, "sites": [["Rb", "2e", 0.2091, 0.25, 0.2358], ["Lu", "2e", 0.6651, 0.25, 0.1425], ["Fe", "2e", 0.0739, 0.25, 0.5937], ["S", "2e", 0.123, 0.25, 0.8517], ["S", "2e", 0.5323, 0.25, 0.8428], ["S", "2e", 0.8027, 0.25, 0.4602]], "relaxed_in": "r²SCAN+rVV10", "before_relaxation": {"source": "a calculated one from the Open Quantum Materials Database", "space_group": "P2_1/m", "cell": {"a": 8.988, "b": 3.903, "c": 9.514, "beta": 110.84}, "sites": [["Rb", "2e", 0.2167, 0.25, 0.2415], ["Lu", "2e", 0.666, 0.25, 0.1443], ["Fe", "2e", 0.0762, 0.25, 0.594], ["S", "2e", 0.1208, 0.25, 0.8453], ["S", "2e", 0.5329, 0.25, 0.8483], ["S", "2e", 0.8015, 0.25, 0.4569]]}}, "notes_on_the_results": {"notes": ["Through its 6 S, Lu shares edges with 4 Lu and 2 Fe, and a corner with 1 Fe. Through its 4 S, Fe shares edges with 2 Lu and 2 Fe, and corners with 1 Lu and 2 Fe (Fe–S–Fe 110°). That count leaves out Rb.", "The formation energy is relative to bcc Rb, hcp Lu (ferromagnetic in r²SCAN+rVV10, unlike the real metal; the moments lower that metal by about 25 meV per Lu atom), ferromagnetic bcc Fe and orthorhombic S₈.", "In its magnetic order, a distortion strains the crystal by up to 0.6% and shifts atoms by up to 0.08 Å, which is averaged out in the structure that is given. Before that averaging, half of Fe has 4 S at 2.28 to 2.37 Å and half has 4 S (1 at 2.29, 1 at 2.34 and 2 at 2.37 Å)."], "on_the_method": {"known_error": "On compounds with a large volume per atom in our tests, it missed measured formation enthalpies by 0.06 eV per atom and volumes by 1.7% on average. Its competing phases and elements may have used any of our builds. Put on one zero, their energies agreed within 0.13 meV per atom in nine of ten, but about one magnetic run in fifty ended in another state."}}, "run_times": {"relaxation_and_ground_state": ["The learned potential PET-OMat, first guess at the structure, which DFT may not use (12 atoms): 7 s on 4 vCPUs (Intel Xeon).", "r²SCAN+rVV10 single point, 6 runs (12 atoms): from 16 s (40 k-points, light settings) to 46 s (40 k-points, spin-polarised, light settings) on 4 vCPUs (Intel Xeon), summing to 3.5 min.", "r²SCAN+rVV10 single point, 16 runs (spin-polarised): from 12 s (24 atoms, 20 k-points, light settings) to 75 s (48 atoms, 36 k-points) on 16 vCPUs (Intel Xeon), summing to 8.4 min.", "r²SCAN+rVV10 relaxation, 7 runs: from 15 s (12 atoms, 72 k-points, 8 steps) to 3.0 min (48 atoms, 18 k-points, spin-polarised, 9 steps) on 16 vCPUs (Intel Xeon), summing to 8.4 min.", "r²SCAN+rVV10 single point with band energies, 2 runs (48 atoms, 36 k-points, spin-polarised): 5.2 min (bands at 108 k-points) and 7.1 min (bands at 83 k-points) on 16 vCPUs (Intel Xeon).", "Together these used 8.0 vCPU-hours."]}}